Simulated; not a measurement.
{"formula": "Bi6WO12", "space_group": "R-3", "property": "Seebeck coefficient against doping and temperature", "of": {"carriers": "holes"}, "method": {"name": "Boltzmann equation at a constant relaxation time, on r²SCAN's bands with spin–orbit coupling", "program": "The DFT code and BoltzTraP2 26.3.1"}, "notes": ["BoltzTraP2 interpolated the bands from 105 k-points that symmetry leaves distinct, and misses further points near the edges by about 1 meV.", "Each mass is that of one parabolic band with as many holes and the same conductivity or Seebeck coefficient.", "The values without an axis are for grains of all orientations side by side.", "While one sign of carrier conducts, the coefficient depends on how the relaxation time changes with energy, and not on its length. The second set of values has scattering in proportion to the density of states, which in doped crystals missed measurements by more, nearly always falling short, and sometimes had the wrong sign.", "Doping only moves the Fermi level in the static crystal's bands, which is crude at 10²¹ per cm³. Phonon drag and polarons are left out, and whether the crystal can be so doped or so heated isn't calculated.", "The remaining notes are on the crystal's structure and ground state.", "With spin–orbit coupling a gap in r²SCAN is usually too narrow, so it needn't be nearer the real one than the gap without."], "caution": "Some of these results are doubtful; see the notes after them.", "values": {"net_doping_per_cm3": [1e+18, 1e+19, 1e+20, 1e+21], "seebeck_coefficient_microvolt_per_K": {"300 K": [540, 344, 167, 66], "600 K": [655, 458, 267, 108], "900 K": [714, 516, 320, 139]}, "seebeck_coefficient_with_scattering_by_density_of_states_microvolt_per_K": {"300 K": [472, 277, 104, 17], "600 K": [570, 373, 184, 39], "900 K": [633, 435, 240, 68]}, "seebeck_coefficient_by_axis_microvolt_per_K": {"a": {"300 K": [538, 342, 166, 63], "600 K": [652, 454, 264, 105], "900 K": [710, 512, 317, 136]}, "c": {"300 K": [549, 354, 180, 82], "600 K": [678, 480, 290, 127], "900 K": [735, 537, 341, 155]}}, "conductivity_over_relaxation_time_1e18_per_ohm_m_s": {"300 K": [0.023, 0.23, 2.2, 18], "600 K": [0.02, 0.2, 1.9, 16], "900 K": [0.016, 0.16, 1.5, 13]}, "conductivity_over_relaxation_time_by_axis_1e18_per_ohm_m_s": {"a": {"300 K": [0.031, 0.31, 2.9, 23], "600 K": [0.026, 0.26, 2.5, 20], "900 K": [0.02, 0.2, 2.0, 16]}, "c": {"300 K": [0.0076, 0.075, 0.74, 7.8], "600 K": [0.0074, 0.074, 0.74, 7.0], "900 K": [0.0066, 0.065, 0.65, 5.9]}}, "fermi_level_below_the_valence_band_top_eV": {"300 K": [-0.1, -0.03, 0.04, 0.19], "600 K": [-0.26, -0.14, -0.01, 0.16], "900 K": [-0.45, -0.27, -0.09, 0.13]}, "conductivity_mass_in_electron_masses": {"300 K": [1.2, 1.2, 1.3, 1.6], "600 K": [1.4, 1.4, 1.5, 1.8], "900 K": [1.8, 1.8, 1.8, 2.2]}, "seebeck_mass_in_electron_masses": {"300 K": [1.4, 1.4, 1.5, 2.2], "600 K": [1.8, 1.8, 1.8, 2.0], "900 K": [1.8, 1.8, 1.9, 1.8]}, "highest_power_factor_over_relaxation_time_1e10_W_per_m_K2_s": {"300 K": 8.3, "600 K": 20, "900 K": 26}, "doping_at_that_power_factor_per_cm3": {"300 K": 7e+20, "600 K": 6e+20, "900 K": 6e+20}, "seebeck_coefficient_at_that_power_factor_microvolt_per_K": {"300 K": 80, "600 K": 145, "900 K": 176}, "with_a_coefficient_of_at_least_100_microvolt_per_K": {"highest_power_factor_over_relaxation_time_1e10_W_per_m_K2_s": {"300 K": 7.8}, "doping_at_that_power_factor_per_cm3": {"300 K": 4e+20}, "seebeck_coefficient_at_that_power_factor_microvolt_per_K": {"300 K": 100}}, "gap_of_these_bands_eV": 2.18}, "structure": {"cell": {"a": 10.446, "c": 9.353}, "sites": [["Bi", "18f", 0.0466, 0.2374, 0.6599], ["W", "3a", 0, 0, 0], ["O", "18f", 0.0409, 0.1686, 0.8835], ["O", "18f", 0.0393, 0.1994, 0.3861]], "relaxed_in": "r²SCAN", "starting_structure": "a calculated one from the Alexandria database"}, "ground_state": {"method": "r²SCAN", "program": "dft", "energy_above_hull_meV_per_atom": 13, "magnetic_order": "none"}, "notes_on_the_results": {"notes": ["The bands have a gap of 2.18 eV, against a gap of 2.71 eV without spin–orbit coupling.", "Within 0.3 eV of their top, the valence bands have maxima at the zone-boundary point k = (0, 1, 0.5) (one valley) and at the zone-boundary point k = (0, 1, 0.5) (one valley, 0.12 eV lower). Here k is in the reciprocal axes of the conventional cell. Valleys with a barrier of under 15 meV between them count as one.", "The highest power factor is sought among the dopings of 10¹⁷ to 10²¹ per cm³ that give the coefficient the carriers' own sign, and leave the Fermi level within 0.5 eV of the gap. At 300 K its coefficient is under 100 μV/K in size, so the carriers' own conduction of heat would leave a poor thermoelectric.", "The remaining notes are on the crystal's structure and ground state.", "Without spin–orbit coupling, a wide gap in r²SCAN of an oxide of Bi is typically within about 10% of the measured edge of absorption."], "on_the_method": {"known_error": "In our only tests with gaps over 1 eV in r²SCAN, on three oxides and TiCoSb, whose gaps reach 2.2 eV, it fell short of all 14 measured coefficients, typically by a third."}}, "run_times": {"this_property": ["r²SCAN+SOC single point with band energies, 3 runs (19 atoms, 54 k-points): from 14 s (bands at 4 k-points) to 59 s (bands at 111 k-points) on 16 vCPUs (AMD EPYC), summing to 98 s.", "BoltzTraP2, band interpolation and Boltzmann transport (19 atoms, 10 bands, 105 irreducible k-points): 4 s on 4 vCPUs (Intel Xeon).", "BoltzTraP2, band interpolation and search for valleys (19 atoms, 10 bands, 105 irreducible k-points): 2 s on 4 vCPUs (Intel Xeon).", "Together these used 27 vCPU-minutes."]}}